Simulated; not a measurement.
{"material": "amorphous SiO₂/largely crystalline HfO₂ with an oxide layer of Pr, at 3.6×10¹⁴ cations/cm²", "family": "thinner and thicker dipole layers between amorphous silica and largely crystalline hafnia", "design": {"dopant": "Pr", "codopant": null, "share": 50, "cations": 4}, "added_cations_1e14_per_cm2": {"Pr": 3.63}, "method": "Learned potentials made this structure. NEP89 quenched the two films, and PET-MAD relaxed them, and then, with every mass set to 25 u, melted the middle of the stack at 5000 K, held it at 3200 K for 4.5 ps, cooled it to 1400 K in 9 ps and then to 100 K, and relaxed it. r²SCAN in our DFT code at 500 eV (PAW, Γ point, dipole correction) then relaxed it for up to 12 steps, towards 0.12 eV/Å. Atoms tagged 0 stayed where the potentials put them, and those tagged 2 moved as one body. The undoped stacks' and crystalline oxides' values were calculated beforehand in our DFT code, with the same PAW files. A threshold shift is the vacuum step of a blank, which is the same stack with a layer of HfO₂, less this stack's. The learned potential is poor for open 4f shells, so it melted La in place of Pr, and only the DFT relaxation tells the two apart. There Pr is trivalent, with its 4f electrons held in the core, so their levels are left out of the gap. The blank's layer has as many cations as this one. What HSE06 adds to the blank is taken from a blank with eight. No cell was tested for whether bonds still join the silica to the hafnia.", "check_against_measurements": "At this dose the method failed its check. With La, Al and Y, mean shifts from the blank were 0.165 V off, where predicting no shift gives 0.166, though the three came out in the measured order. From the stack with no layer, which wasn't the check's zero, they were 0.05 V off. The measured values were interpolated or scaled from other doses, and the other elements and quantities are unchecked at this one. No measured shift was compared for Pr.", "limits": "There is no silicon channel, gate metal or fixed charge, and the layer was put at the interface by hand. The potentials have no explicit long-range electrostatics. PET-MAD's energies favour large dipoles more than r²SCAN's do, so it probably exaggerates differences between layers. The slab's free faces can set its gap. The melt's height is fixed by an assumed volume for each oxide, which the added thickness mostly repeats.", "note": "This is one small glass. Its step scatters from glass to glass by 0.6 to 1.2 V, depending on the layer, so only the mean of many is a prediction. A state's shares are as our DFT code divides it among the atoms, and another division would give other shares.", "caution": "Some of these results are doubtful; see the notes after them.", "zero_of_the_shifts": "The blank only adds HfO₂ to HfO₂, which should shift nothing, yet its vacuum step lies 0.21 ± 0.05 V from that of the stack with no layer, for an unknown cause. So the zero of these shifts is unsure by about that much, and those from the blank were mostly more negative than the measured ones.", "threshold_shift_of_all_cells_V": {"mean": -0.309, "standard_error": 0.072, "cells": 127, "mean_from_the_stack_with_no_layer": -0.095}, "r2SCAN": {"vacuum_step_hafnia_less_silica_eV": -2.421, "slab_gap_eV": 3.461, "highest_filled_state_shares": {"O": 0.95, "Si": 0.04, "Hf": 0.0, "Pr": 0.01}, "lowest_empty_state_shares": {"O": 0.4, "Si": 0.0, "Hf": 0.6, "Pr": 0.0}, "threshold_shift_V": 0.341, "largest_force_left_eV_per_angstrom": 0.128, "dopants": {"Pr": {"effective_coordination_number": 4.78, "oxygen_bond_angstrom": 2.383, "share_of_its_oxygens_on_Si": 0.78, "share_of_its_oxygens_on_Hf": 0.33}}, "Si_O_Si_bridges": 40, "oxygens_on_one_Si": 16, "O_O_bonds": 0}, "structure_from_the_learned_potentials": {"cell_angstrom": [10.5, 10.5, 28.0], "elements": "O O O O O Si O Si O O O O Si O Si O Si O Si O O O O Si O Si Si Si O Si O O O Si O Si Si O Si Si O O Si O O Si O Si O O O O O O O Si Si O O O O Si O O O O O O Si O O Si O Hf O O O O Hf Hf O O Hf O O Hf O O Hf O Hf O O O O O Hf O Hf O O O O O O O Hf O O O Hf Hf Hf O O Hf O Hf Hf O O O Hf Hf Hf O O O O O O Hf Hf Hf O O Hf O O O O O O Hf Pr Pr O Pr O O O Pr O O", "tags": "0001011101010110011000000001011011100000001011011100110001011111101111011222212112112211212122221211222212212112211212122211112221121112111112121111111111", "positions_angstrom": [[1.98, 3.914, 7.969], [7.871, 2.614, 8.087], [5.545, 5.747, 6.591], [3.323, 9.797, 10.584], [4.013, 0.08, 6.011], [0.754, 8.174, 15.155], [1.987, 7.41, 10.441], [10.064, 3.343, 15.42], [9.98, 6.447, 5.21], [7.126, 3.343, 12.964], [4.756, 4.007, 8.359], [1.694, 9.467, 14.914], [0.583, 4.335, 8.699], [6.965, 0.952, 11.781], [3.343, 8.175, 10.919], [0.914, 9.46, 8.949], [7.845, 2.907, 6.472], [0.318, 3.022, 16.965], [2.99, 0.704, 9.851], [8.814, 4.104, 5.951], [8.344, 1.584, 5.637], [6.611, 7.559, 8.268], [1.002, 4.284, 5.556], [5.262, 9.753, 6.627], [1.362, 9.98, 6.435], [8.335, 0.04, 6.159], [10.143, 5.045, 6.05], [0.336, 10.457, 10.177], [5.351, 8.254, 6.004], [6.854, 9.827, 11.875], [4.697, 0.624, 15.469], [2.798, 0.661, 8.263], [10.189, 8.255, 13.879], [9.753, 8.49, 12.312], [4.397, 3.176, 14.715], [9.176, 7.733, 5.848], [5.084, 4.227, 6.789], [10.095, 8.07, 7.145], [2.203, 3.553, 6.381], [0.196, 9.522, 7.5], [6.27, 3.27, 6.222], [4.989, 9.603, 8.214], [3.703, 1.71, 14.72], [9.394, 0.018, 7.414], [9.443, 0.689, 9.784], [4.587, 3.434, 9.913], [2.123, 1.965, 6.076], [0.932, 6.367, 11.11], [0.195, 9.726, 11.664], [6.056, 3.241, 10.551], [6.756, 10.362, 6.498], [8.835, 9.25, 5.23], [1.401, 5.749, 12.496], [8.289, 9.119, 12.288], [10.26, 2.956, 8.872], [2.582, 0.539, 6.664], [6.294, 7.138, 6.721], [10.025, 7.203, 11.388], [7.734, 7.048, 6.04], [5.818, 9.39, 12.999], [8.498, 2.799, 10.751], [7.11, 2.566, 11.572], [3.685, 4.329, 10.892], [9.214, 1.916, 15.393], [3.497, 7.89, 12.484], [10.331, 5.324, 7.652], [4.012, 1.899, 10.064], [0.687, 5.131, 10.078], [8.936, 2.213, 9.323], [4.579, 7.642, 9.992], [3.7, 4.014, 5.973], [5.704, 8.528, 9.242], [7.086, 5.217, 17.103], [1.88, 7.386, 21.263], [5.377, 0.703, 22.79], [0.129, 1.016, 20.964], [5.376, 3.51, 22.728], [2.014, 4.969, 18.96], [8.88, 2.136, 21.258], [5.468, 1.24, 17.3], [1.493, 1.065, 10.49], [1.877, 0.703, 22.786], [3.708, 3.842, 18.702], [1.82, 7.698, 18.982], [5.381, 8.763, 22.737], [5.381, 7.387, 21.267], [9.004, 7.658, 18.978], [0.046, 0.279, 17.173], [3.63, 10.052, 22.362], [5.403, 7.683, 19.117], [0.131, 10.054, 22.36], [9.1, 4.637, 15.604], [3.629, 1.017, 20.97], [8.88, 5.951, 22.788], [5.375, 5.949, 22.79], [7.134, 8.795, 20.785], [1.735, 1.404, 17.436], [0.129, 6.269, 20.968], [8.753, 1.224, 17.327], [7.173, 7.719, 17.135], [1.878, 5.95, 22.784], [3.629, 6.27, 20.968], [1.876, 3.51, 22.723], [7.129, 6.271, 20.975], [0.628, 3.235, 14.213], [3.623, 3.54, 20.773], [0.127, 4.799, 22.353], [5.21, 10.181, 18.56], [0.129, 8.79, 20.782], [5.392, 4.962, 18.887], [0.196, 4.068, 18.75], [3.625, 4.8, 22.354], [5.378, 2.136, 21.261], [6.972, 2.602, 16.985], [5.432, 6.375, 15.25], [7.131, 10.053, 22.366], [5.518, 2.391, 19.139], [1.878, 2.135, 21.254], [7.138, 9.056, 18.6], [1.883, 8.761, 22.732], [8.878, 3.512, 22.727], [0.124, 3.541, 20.77], [2.1, 6.404, 17.325], [5.411, 6.439, 17.26], [0.071, 9.127, 18.51], [8.866, 10.17, 18.873], [7.127, 3.544, 20.775], [7.13, 1.021, 20.977], [8.881, 8.762, 22.74], [3.744, 7.848, 17.063], [2.084, 10.19, 18.482], [7.128, 4.801, 22.359], [7.096, 3.826, 18.682], [3.646, 8.93, 18.738], [0.231, 5.669, 17.433], [8.884, 0.704, 22.787], [8.823, 6.328, 17.327], [3.666, 2.238, 17.466], [8.826, 4.985, 18.88], [6.588, 9.296, 10.344], [8.856, 2.431, 18.982], [3.638, 8.794, 20.78], [1.708, 2.473, 19.145], [8.881, 7.389, 21.268], [2.809, 4.184, 12.939], [4.344, 8.501, 14.399], [10.374, 8.145, 16.631], [6.626, 4.19, 14.906], [2.261, 1.532, 15.534], [1.712, 6.878, 15.363], [3.672, 5.186, 17.079], [0.854, 0.858, 13.737], [7.173, 0.024, 17.071], [3.038, 1.495, 13.238]]}, "structure_after_r2SCAN": {"cell_angstrom": [10.5, 10.5, 28.0], "elements": "O O O O O Si O Si O O O O Si O Si O Si O Si O O O O Si O Si Si Si O Si O O O Si O Si Si O Si Si O O Si O O Si O Si O O O O O O O Si Si O O O O Si O O O O O O Si O O Si O Hf O O O O Hf Hf O O Hf O O Hf O O Hf O Hf O O O O O Hf O Hf O O O O O O O Hf O O O Hf Hf Hf O O Hf O Hf Hf O O O Hf Hf Hf O O O O O O Hf Hf Hf O O Hf O O O O O O Hf Pr Pr O Pr O O O Pr O O", "tags": "0001011101010110011000000001011011100000001011011100110001011111101111011222212112112211212122221211222212212112211212122211112221121112111112121111111111", "positions_angstrom": [[1.98, 3.914, 7.969], [7.871, 2.614, 8.087], [5.545, 5.747, 6.591], [3.34, 9.771, 10.609], [4.013, 0.08, 6.011], [0.958, 8.529, 14.732], [1.909, 7.468, 10.314], [10.392, 3.767, 14.929], [9.98, 6.447, 5.21], [7.279, 3.232, 12.956], [4.756, 4.007, 8.359], [1.817, 9.811, 14.281], [0.583, 4.335, 8.699], [6.926, 1.04, 11.46], [3.317, 8.104, 10.795], [0.914, 9.46, 8.949], [7.845, 2.907, 6.472], [0.656, 3.506, 16.49], [3.07, 0.701, 9.837], [8.814, 4.104, 5.951], [8.344, 1.584, 5.637], [6.611, 7.559, 8.268], [1.002, 4.284, 5.556], [5.262, 9.753, 6.627], [1.362, 9.98, 6.435], [8.335, 0.04, 6.159], [10.143, 5.045, 6.05], [0.36, 10.512, 10.124], [5.351, 8.254, 6.004], [6.851, 9.951, 11.727], [5.077, 1.184, 15.028], [2.798, 0.661, 8.263], [10.21, 8.305, 13.704], [9.716, 8.645, 12.18], [4.63, 3.74, 14.384], [9.176, 7.733, 5.848], [5.084, 4.227, 6.789], [10.095, 8.07, 7.145], [2.203, 3.553, 6.381], [0.196, 9.522, 7.5], [6.27, 3.27, 6.222], [4.989, 9.603, 8.214], [4.048, 2.225, 14.271], [9.394, 0.018, 7.414], [9.462, 0.755, 9.796], [4.526, 3.484, 9.908], [2.123, 1.965, 6.076], [0.753, 6.513, 10.979], [0.221, 9.846, 11.621], [5.947, 3.469, 10.689], [6.756, 10.362, 6.498], [8.835, 9.25, 5.23], [1.122, 6.069, 12.442], [8.271, 9.309, 12.254], [10.26, 2.956, 8.872], [2.582, 0.539, 6.664], [6.294, 7.138, 6.721], [9.868, 7.426, 11.126], [7.734, 7.048, 6.04], [5.75, 9.62, 12.804], [8.443, 2.952, 10.658], [7.082, 2.654, 11.495], [3.502, 4.399, 10.729], [9.617, 2.308, 14.927], [3.582, 7.564, 12.296], [10.331, 5.324, 7.652], [4.105, 1.891, 10.005], [0.601, 5.185, 10.055], [8.92, 2.255, 9.307], [4.53, 7.602, 9.847], [3.7, 4.014, 5.973], [5.695, 8.509, 9.202], [7.425, 5.772, 16.662], [2.221, 7.952, 20.797], [5.718, 1.268, 22.325], [0.47, 1.582, 20.499], [5.717, 4.076, 22.263], [2.306, 5.497, 18.535], [9.221, 2.701, 20.792], [5.81, 1.778, 16.801], [1.562, 1.088, 10.486], [2.218, 1.269, 22.32], [4.017, 4.357, 18.237], [2.164, 8.238, 18.575], [5.722, 9.329, 22.271], [5.721, 7.953, 20.802], [9.331, 8.2, 18.55], [0.383, 0.774, 16.761], [3.971, 10.617, 21.897], [5.727, 8.234, 18.666], [0.472, 10.619, 21.895], [9.375, 5.012, 15.097], [3.97, 1.583, 20.505], [9.221, 6.516, 22.322], [5.716, 6.515, 22.325], [7.474, 9.361, 20.32], [2.062, 1.923, 16.957], [0.47, 6.835, 20.503], [9.102, 1.742, 16.847], [7.497, 8.26, 16.7], [2.219, 6.515, 22.318], [3.97, 6.836, 20.502], [2.217, 4.076, 22.258], [7.47, 6.836, 20.51], [1.033, 3.674, 13.798], [3.964, 4.105, 20.308], [0.468, 5.365, 21.887], [5.537, 10.726, 18.077], [0.47, 9.356, 20.317], [5.719, 5.493, 18.431], [0.498, 4.563, 18.27], [3.966, 5.366, 21.889], [5.719, 2.701, 20.796], [7.308, 3.155, 16.501], [5.646, 6.849, 14.859], [7.472, 10.619, 21.901], [5.857, 2.942, 18.675], [2.219, 2.7, 20.789], [7.457, 9.618, 18.132], [2.223, 9.327, 22.266], [9.219, 4.077, 22.261], [0.465, 4.107, 20.304], [2.386, 6.919, 16.966], [5.736, 6.963, 16.851], [0.41, 9.686, 18.094], [9.185, 10.711, 18.43], [7.468, 4.11, 20.31], [7.47, 1.586, 20.511], [9.222, 9.328, 22.274], [4.042, 8.38, 16.628], [2.421, 10.726, 18.036], [7.468, 5.366, 21.894], [7.427, 4.361, 18.212], [3.983, 9.495, 18.284], [0.532, 6.134, 16.939], [9.225, 1.27, 22.322], [9.151, 6.882, 16.929], [3.988, 2.757, 17.019], [9.15, 5.531, 18.454], [6.611, 9.235, 10.286], [9.21, 2.983, 18.505], [3.979, 9.359, 20.315], [2.051, 3.01, 18.685], [9.221, 7.955, 20.802], [3.004, 4.988, 12.81], [4.267, 8.736, 14.119], [10.744, 8.614, 16.276], [6.92, 4.726, 14.499], [2.619, 1.864, 15.079], [2.053, 7.332, 14.966], [3.963, 5.726, 16.68], [1.276, 1.353, 13.147], [7.514, 0.565, 16.624], [3.447, 1.971, 12.792]]}, "notes_on_the_results": {"known_limit": "Where our DFT code holds a lanthanide's 4f shell in the core, it uses pslibrary's PAW files with an added f projector. That projector was set by agreement with VASP, so a repeat in VASP isn't wholly independent. "}, "run_times": ["melt and quench of 2 cells with the learned potential PET-MAD, 64 runs (154 atoms): 2,975 to 7,373 s each on 4 vCPUs (AMD EPYC, Intel Xeon).", "r²SCAN relaxation in our DFT code, 128 runs (154 atoms): 126 to 710 s each on 16 vCPUs (AMD EPYC, Intel Xeon).", "HSE06 single point in our DFT code, 4 runs (154 atoms): 412 to 942 s each on 16 vCPUs (AMD EPYC, Intel Xeon)."]}